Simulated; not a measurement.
{"formula": "Na2AuNpO6", "space_group": "C2/m", "property": "relaxed structure and formation energy", "method": {"name": "r²SCAN", "program": "dft", "known_error": "On compounds of Pa to Cm in our tests, with or without rVV10, it missed over 50 measured formation enthalpies by 0.07 to 0.08 eV per atom and 147 volumes by 2.2% on average."}, "notes": ["A learned potential took the relaxation's first steps, and DFT finished it. No distortion of lower symmetry was looked for, except any that an order of spins or orbitals brings, so the crystal may be unstable against one.", "The values with spin–orbit coupling rest on a further run, with no atom moved. All the others leave it out. With Pa to Cm we haven't tested the coupling's effect on the formation energy against measurement, and it can differ much between functionals and between programs.", "The hull is built from a list of measured and predicted phases of these elements, in the same method. Most of those were relaxed by a learned potential and then loosely by DFT, which in a few left the potential's cell as it was.", "In our tests the cohesive energies of 22 transition metals missed by 0.4 eV per atom on average, and a compound carries its elements' errors in proportion.", "In our tests the cohesive energies of Th to Cm missed by up to 1 eV per atom.", "A label such as O1 counts that element's sites, in the structure's order.", "The formation energy is relative to bcc Na, fcc Au, α-Np and O₂ molecules.", "Our list of phases has no other structure of this formula, so none was compared.", "Neptunium has no stable isotope, so this crystal is radioactive.", "Where empty 5f levels set the gap, that in r²SCAN can be far narrower than a hybrid functional's, and we haven't tested it against measurement."], "structure": {"cell": {"a": 11.115, "b": 5.623, "c": 5.058, "beta": 116.31}, "sites": [["Na", "4i", 0.2448, 0, 0.6817], ["Au", "2a", 0, 0, 0], ["Np", "2d", 0, 0.5, 0.5], ["O", "4i", 0.3342, 0, 0.1845], ["O", "8j", 0.0798, 0.2399, 0.3169]], "relaxed_in": "r²SCAN", "before_relaxation": {"source": "a calculated one from the Alexandria database", "space_group": "C2/m", "cell": {"a": 11.376, "b": 5.682, "c": 5.156, "beta": 116.93}, "sites": [["Na", "4i", 0.2464, 0, 0.6829], ["Au", "2a", 0, 0, 0], ["Np", "2d", 0, 0.5, 0.5], ["O", "4i", 0.3335, 0, 0.1833], ["O", "8j", 0.0776, 0.2407, 0.32]]}}, "values": {"formation_energy_eV_per_atom": -1.896, "energy_above_hull_meV_per_atom": 31, "cohesive_energy_eV_per_atom": 4.59, "band_gap_eV": 0.79, "gap_is_direct": false, "least_direct_gap_eV": 0.87, "density_g_per_cm3": 6.75, "volume_Å3_per_atom": 14.17, "magnetic_order": "none", "formation_energy_with_spin_orbit_eV_per_atom": -1.943, "band_gap_with_spin_orbit_eV": 0.69, "least_direct_gap_with_spin_orbit_eV": 0.69, "dimensions_of_bonding": 3, "is_polar": false, "nearest_neighbours_Å": {"Np–O": 1.83, "Au–O": 1.98, "Na–O": 2.28}, "neighbours": {"Na": "8 O (5 at 2.28 to 2.43 and 3 at 3.09 to 3.11 Å)", "Au": "4 O at 1.98 Å [AuO₄ square, angles 86 to 94°]", "Np": "6 O (2 at 1.83 and 4 at 2.12 Å, the nearest two 180° apart) [NpO₆ octahedron, uneven bonds, angles 86 to 94°]", "O1": "1 Np at 1.83 Å and 4 Na (1 at 2.28, 1 at 3.09 and 2 at 3.11 Å)", "O2": "1 Au at 1.98 Å, 1 Np at 2.12 Å and 2 Na at 2.36 and 2.43 Å"}, "shortest_distances_of_other_pairs_Å": {"Na–Au": 3.31, "Na–Np": 3.35, "Na–Na": 3.39, "Au–Np": 3.78}, "lowest_mixture_of_other_formulas": [{"formula": "Na2Np2O7", "space_group": "C2/m", "share_of_atoms": 0.55, "formation_energy_eV_per_atom": -2.841, "structure_is_by_analogy": true}, {"formula": "NaAuO2", "space_group": "P2_1/c", "share_of_atoms": 0.4, "formation_energy_eV_per_atom": -0.905, "structure_is_by_analogy": true}, {"formula": "O2", "space_group": "C2/m", "share_of_atoms": 0.05, "formation_energy_eV_per_atom": -0.028, "structure_is_from": "the Materials Project"}], "energy_above_that_mixture_meV_per_atom": 31}, "notes_on_the_results": {"notes": ["Through its 8 O, Na shares faces with 2 Na and 1 Np, edges with 2 Na, 1 Au and 2 Np, and corners with 4 Na, 2 Au and 1 Np. Through its 4 O, Au shares edges with 2 Na, and corners with 4 Na and 4 Np. Through its 6 O, Np shares faces with 2 Na, edges with 4 Na, and corners with 2 Na and 4 Au.", "No moments survive from a start with parallel spins.", "The band gap is indirect, from the zone-boundary point k = (0.5, 0.5, −0.5) to the zone-boundary point k = (0, 0, 0.5). The least direct gap lies at the zone-boundary point k = (0, 0, 0.5). Here k is in the reciprocal axes of the conventional cell.", "Spin–orbit coupling changes the gap by at most a third, and on average narrows the direct gaps by under a third of the least one, so the bands are taken not to be inverted by it."]}, "run_times": {"relaxation_and_ground_state": ["The learned potential PET-OMat, first guess at the structure, which DFT may not use (10 atoms): 21 s on 4 vCPUs (AMD EPYC).", "r²SCAN single point, 3 runs (10 atoms): from 19 s (96 k-points) to 44 s (256 k-points) on 4 vCPUs (Intel Xeon), summing to 99 s.", "r²SCAN single point (10 atoms, 72 k-points, spin-polarised): 24 s on 16 vCPUs (Intel Xeon).", "r²SCAN relaxation (10 atoms, 128 k-points, 9 steps): 45 s on 16 vCPUs (Intel Xeon).", "r²SCAN single point with band energies (10 atoms, 144 k-points, bands at 243 k-points): 17 s on 16 vCPUs (Intel Xeon).", "r²SCAN single point with band energies (10 atoms, 144 k-points, bands at 32 k-points): 24 s on 4 vCPUs (Intel Xeon).", "r²SCAN+SOC single point with band energies, 2 runs (10 atoms, 96 k-points): 26 s (bands at 9 k-points) and 2.5 min (with a search for the band edges over many further k-points) on 16 vCPUs (Intel Xeon).", "Together these used 79 vCPU-minutes."]}}